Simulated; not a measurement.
{"formula": "ScFe2Al10", "space_group": "Cmcm", "property": "optical response and colour of a metal", "method": {"name": "r²SCAN", "program": "dft", "known_error": "In our tests on 21 metals, its reflectance near 633 nm missed the measured one by 4 percentage points in the median, but by 19 to 28 in copper, TiN and AuAl₂, and in an earlier test by 38 in VN."}, "notes": ["The spectrum is that of independent particles, without local fields or spin–orbit coupling. The free electrons' damping isn't calculated, but taken as 0.1 eV. The transitions between bands are smeared by 0.1 eV, and their lifetimes, which would smooth peaks and dips, are left out.", "A reflectance is a flat surface's at normal incidence, and the colour is that of its mirror reflection in daylight. They and ε are means over polarisations. The film is free-standing and has that mean ε, and the sunlight is AM1.5G. The sphere is far smaller than the wavelength, and a value for a range is a mean over photon energy.", "The lowest plasmon is taken as the first energy at which ε₁ rises through zero with an ε₂ under 2, or under 5 if that zero is sharp. The strongest peak of energy loss can lie far higher. Over 8 eV ε₁ often grazes zero, so the plasmon can be many eV wide, and another zero could have counted. Its energy hasn't been tested against measurement.", "The remaining notes are on the crystal's structure and ground state.", "r²SCAN puts the magnetic metals Cr, Fe and Co too low in energy beside many of their compounds, so one that has been made can seem unstable, most of all where that element is among its competing phases."], "structure": {"cell": {"a": 8.812, "b": 10.002, "c": 8.792}, "sites": [["Sc", "4c", 0, 0.1306, 0.25], ["Fe", "8d", 0.25, 0.25, 0], ["Al", "8e", 0.2272, 0, 0], ["Al", "8f", 0, 0.1538, 0.5957], ["Al", "8f", 0, 0.3729, 0.0483], ["Al", "8g", 0.1524, 0.6294, 0.25], ["Al", "8g", 0.2236, 0.3585, 0.25]], "relaxed_in": "r²SCAN", "starting_structure": "a calculated one from the Alexandria database"}, "values": {"unscreened_plasma_energy_of_free_electrons_eV": 2.05, "least_unscreened_plasma_energy_over_polarisations_eV": 1.71, "polarisation_of_plasmon_and_onset": "along b", "lowest_plasmon_eV": 17.02, "interband_onset_eV": null, "reflectance_percent": {"450 nm": 58, "550 nm": 58, "633 nm": 59, "650 nm": 60}, "permittivity_at_633_nm": {"ε1": 3.0, "ε2": 30}, "interband_ε2": {"0.5 eV": 36, "0.75 eV": 37, "1 eV": 38, "1.25 eV": 36, "1.5 eV": 42, "2 eV": 29, "3 eV": 23, "5 eV": 11}, "colour_CIELAB": {"L*": 81, "a*": 0, "b*": 0, "C*": 0}, "sunlight_absorbed_by_an_opaque_piece_percent": 41, "daylight_through_a_10_nm_film_percent": 14, "width_of_hyperbolic_range_eV": 0.0, "absorption_of_a_small_sphere_in_water_um2_per_um3": {"400 to 700 nm": 9.2, "700 to 1350 nm": 2.7}, "mean_interband_ε2_from_800_to_2500_nm": 38}, "ground_state": {"method": "r²SCAN", "program": "dft", "energy_above_hull_meV_per_atom": 20, "magnetic_order": "none"}, "notes_on_the_results": {"notes": ["The free electrons' plasma energy is 2.05 eV (1.7 along a, 2.3 along b and 2.2 along c). The plasmon is given for light polarised along b, where the crystal conducts best. That polarisation's ε₁ first rises through zero at 0.37 eV, but with an ε₂ of 55 that is too damped to count as a plasmon. The lowest zero that is sharp, or has little loss, is the plasmon at 17.02 eV.", "Up to 8 eV, the mean ε₂ of the transitions between bands has a local peak of 44 at 1.6 eV. For light polarised along b, the ε₂ of the transitions between bands is already over 1 at 0.3 eV, the lowest energy that is looked at, so no onset is given. A clear window, in which it stays under 1 just above the plasmon, is looked for only where the plasmon lies under 5 eV.", "At 633 nm, by axis, ε is −4.8 + 32i along a, 11 + 26i along b and 2.3 + 32i along c. Depending on the polarisation, it reflects 64% along a, 54% along b and 60% along c, a contrast of 10 points.", "The absorption of a small sphere of it in water has no strong, clear peak between 0.5 and 5 eV, but rises to 39 μm² per μm³ by 5 eV. The sphere's plasmon needs ε₁ near −3.5 and a small ε₂.", "From 2.31 eV to 2.83 eV, ε₁ is negative for one polarisation and positive for another, and that is the widest of several such stretches. But to count as hyperbolic it has to be larger in size than ε₂ in both, and no such range is 0.05 eV wide. Within that stretch it comes nearest at 2.58 eV, where ε is −1.1 + 24i along a, 2.5 + 30i along b and −2.3 + 28i along c."]}, "run_times": {"this_property": ["r²SCAN single point with independent-particle optics (26 atoms, 150 k-points, 75-point k-mesh for the optics, 222 bands, k·p interpolation between the k-points): 60 s on 16 vCPUs (AMD EPYC)."]}}